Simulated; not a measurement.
{"formula": "AgSbS", "space_group": "Pnma", "property": "Mössbauer parameters", "of": {"nucleus": "121Sb"}, "method": {"name": "r²SCAN+rVV10", "program": "dft", "known_error": "In our tests its isomer shifts missed 16 measured ones by 0.5 mm/s on average, and its quadrupole couplings missed 83 measured ones of various elements, three of them Sb's, by 10% in the median."}, "notes": ["The parameters are for atoms at rest. Velocities are for the γ ray of 37.13 keV. The coupling is eQVzz, for the ground level's tabulated quadrupole moment Q of −543 mb (Stone, IAEA, INDC(NDS)-0833, 2021).", "The isomer shift is against InSb, from the density at the nucleus by a straight line that is fitted to the measured shifts of 16 sites. In our tests that line put InSb itself at +0.47 mm/s, and not at zero. How well it ranks similar crystals hasn't been tested.", "Spin–orbit coupling is left out, which can move the gradients at and beside Sb. In our tests it moved some heavy elements' by next to nothing, and Bi's in Bi₂Se₃ by over half.", "Where the asymmetry is near 1, the signs and Vzz's axis say little.", "The remaining notes are on the crystal's structure and ground state.", "The ground state's two gaps alone don't show whether spin–orbit coupling has inverted the bands.", "r²SCAN+rVV10 puts Cu's and Ag's filled d levels too high, so such a compound's gap is typically 0.6 to 1.1 eV too narrow, and can close."], "structure": {"cell": {"a": 12.358, "b": 4.201, "c": 6.147}, "sites": [["Ag", "4c", 0.1783, 0.25, 0.0322], ["Sb", "4c", 0.0155, 0.25, 0.3434], ["S", "4c", 0.3328, 0.25, 0.3035]], "relaxed_in": "r²SCAN+rVV10", "starting_structure": "a calculated one from the Alexandria database"}, "values": {"sites": {"Sb": {"isomer_shift_mm_per_s": -1.84, "quadrupole_coupling_mm_per_s": -9.36, "Vzz_1e21_V_per_m2": 21.3, "asymmetry": 0.92, "Vzz_axis": "at 18° to its shortest bond (to S)"}}}, "ground_state": {"method": "r²SCAN+rVV10", "program": "dft", "energy_above_hull_meV_per_atom": 72, "magnetic_order": "none"}, "notes_on_the_results": {"notes": ["By Löwdin's projections, Sb's valence shell holds 1.74 s and 3.01 p electrons, of which the p orbital along the axis of Vzz holds 0.79 electrons, and the two across it 1.11 each on average. These counts move charge from anions to cations, so they compare only between sites with like neighbours, and to about 0.03 electron. In our tests such counts followed large changes of a gradient, but not always those of about 10%. In a few test crystals an s electron was worth about −19 mm/s of shift, and a p electron +1."]}, "run_times": {"this_property": ["r²SCAN+rVV10 single point with electric field gradients (12 atoms, 150 k-points): 23 s on 4 vCPUs (AMD EPYC).", "r²SCAN+rVV10 single point (12 atoms, 150 k-points): 21 s on 4 vCPUs (AMD EPYC).", "Together these used 2.9 vCPU-minutes."]}}